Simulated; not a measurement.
{"formula": "TaO2(OH)", "space_group": "P1", "property": "relaxed structure and formation energy", "method": {"name": "r²SCAN", "program": "dft", "known_error": "On oxides and halides in our tests, it missed measured formation enthalpies by 0.07 eV per atom and volumes by 1% on average. Its competing phases and elements may have used any of our builds. Put on one zero, their energies agreed within 0.13 meV per atom in nine of ten, but about one magnetic run in fifty ended in another state."}, "notes": ["The values with spin–orbit coupling rest on a further run, with no atom moved. All the others leave it out.", "The hull is built from a list of measured and predicted phases of these elements, in the same method. Most of those were relaxed by a learned potential and then loosely by DFT, which in a few left the potential's cell as it was.", "In our tests the cohesive energies of 22 transition metals missed by 0.4 eV per atom on average, and a compound carries its elements' errors in proportion.", "The formation energy leaves out zero-point energy, which matters with so much hydrogen.", "A label such as Ta1 counts that element's sites, in the structure's order.", "The formation energy is relative to bcc Ta, O₂ molecules and H₂ molecules.", "In a wide-gap oxide of Ti, V, Nb, Ta, Mo or W, the gap in r²SCAN is typically 0 to 15% below the measured edge of absorption, by our tests."], "caution": "Some of these results are doubtful; see the notes after them.", "structure": {"cell": {"a": 6.598, "b": 6.62, "c": 6.621, "alpha": 109.03, "beta": 109.68, "gamma": 109.68}, "sites": [["Ta", "1a", 0, 0, 0], ["Ta", "1a", 0.0007, 0.4988, 0.4967], ["Ta", "1a", 0.5045, 0.015, 0.5019], ["Ta", "1a", 0.5345, 0.5463, 0.044], ["O", "1a", 0.0496, 0.3099, 0.2592], ["O", "1a", 0.195, 0.3994, 0.746], ["O", "1a", 0.2164, 0.994, 0.3026], ["O", "1a", 0.3466, 0.2198, 0.0443], ["O", "1a", 0.3456, 0.818, 0.6487], ["O", "1a", 0.4521, 0.7212, 0.2564], ["O", "1a", 0.6231, 0.3483, 0.7992], ["O", "1a", 0.6925, 0.8077, 0.992], ["O", "1a", 0.7049, 0.2229, 0.4154], ["O", "1a", 0.8237, 0.601, 0.302], ["O", "1a", 0.837, 0.0552, 0.7462], ["O", "1a", 0.9853, 0.7069, 0.7954], ["H", "1a", 0.0611, 0.2616, 0.7359], ["H", "1a", 0.4712, 0.2037, 0.1609], ["H", "1a", 0.4758, 0.8358, 0.7938], ["H", "1a", 0.7704, 0.4742, 0.8144]], "relaxed_in": "r²SCAN", "before_relaxation": {"source": "a calculated one from the Alexandria database", "space_group": "P1", "cell": {"a": 6.672, "b": 6.692, "c": 6.693, "alpha": 108.67, "beta": 109.83, "gamma": 109.84}, "sites": [["Ta", "1a", 0, 0, 0], ["Ta", "1a", 0.0013, 0.4985, 0.4954], ["Ta", "1a", 0.5062, 0.016, 0.5025], ["Ta", "1a", 0.5333, 0.5456, 0.0415], ["O", "1a", 0.0533, 0.3068, 0.2673], ["O", "1a", 0.1904, 0.4087, 0.7572], ["O", "1a", 0.2149, 0.9845, 0.293], ["O", "1a", 0.3474, 0.2237, 0.0484], ["O", "1a", 0.3466, 0.8173, 0.6473], ["O", "1a", 0.4691, 0.7295, 0.2664], ["O", "1a", 0.6106, 0.3508, 0.786], ["O", "1a", 0.6911, 0.8083, 0.9893], ["O", "1a", 0.7034, 0.2262, 0.4155], ["O", "1a", 0.8238, 0.5925, 0.2907], ["O", "1a", 0.8407, 0.0707, 0.7567], ["O", "1a", 0.9746, 0.7095, 0.7846], ["H", "1a", 0.0544, 0.2753, 0.7533], ["H", "1a", 0.4734, 0.2115, 0.1697], ["H", "1a", 0.4778, 0.8322, 0.7908], ["H", "1a", 0.7522, 0.4782, 0.7942]]}}, "values": {"formation_energy_eV_per_atom": -2.457, "energy_above_hull_meV_per_atom": 20, "cohesive_energy_eV_per_atom": 6.22, "band_gap_eV": 3.25, "gap_is_direct": false, "least_direct_gap_eV": 3.31, "density_g_per_cm3": 6.86, "volume_Å3_per_atom": 11.13, "magnetic_order": "none", "formation_energy_with_spin_orbit_eV_per_atom": -2.454, "band_gap_with_spin_orbit_eV": 3.15, "least_direct_gap_with_spin_orbit_eV": 3.3, "dimensions_of_bonding": 3, "is_polar": true, "nearest_neighbours_Å": {"O–H": 0.98, "Ta–O": 1.84}, "neighbours": {"Ta1, Ta2, Ta3 and Ta4": "6 O at 1.84 to 2.16 Å [TaO₆ octahedron, uneven bonds, angles 82 to 98°]", "O1, O3, O6 and O10": "2 Ta at 1.84 to 2.05 Å (151 to 158° apart)", "O2, O4, O5 and O7": "1 H at 0.98 to 1.00 Å and 2 Ta at 2.04 to 2.16 Å (Ta–O–Ta 134 to 147°)", "O8, O9, O11 and O12": "1 H at 1.68 to 1.79 Å (bonded to another atom) and 2 Ta at 1.89 to 2.11 Å (Ta–O–Ta 143 to 152°)", "H1 and H3": "1 O at 0.99 to 1.00 Å, facing 1 O at 1.68 to 1.70 Å (O–H···O 166 to 173°)", "H2 and H4": "1 O at 0.98 to 0.99 Å, facing 1 O at 1.78 to 1.79 Å (O–H···O 167 to 170°)"}, "shortest_distances_of_other_pairs_Å": {"Ta–Ta": 3.67}, "lowest_mixture_of_other_formulas": [{"formula": "Ta2O5", "space_group": "C2/c", "share_of_atoms": 0.7, "formation_energy_eV_per_atom": -3.09, "structure_is_by_analogy": true}, {"formula": "H2O", "space_group": "Cmc2_1", "share_of_atoms": 0.3, "formation_energy_eV_per_atom": -1.045, "structure_is_from": "the Materials Project"}], "energy_above_that_mixture_meV_per_atom": 20}, "measured": ["Measured on H2Ta2O6 (phase not stated): optical gap 4.7 eV (powder, described as N-doped, UV-vis diffuse reflectance)."], "notes_on_the_results": {"notes": ["DFT reaches this structure both by itself and after a learned potential has taken the relaxation's first steps. No distortion of lower symmetry was looked for, except any that an order of spins or orbitals brings, so the crystal may be unstable against one.", "Through its 6 O, each Ta shares corners with 6 Ta (Ta–O–Ta 134 to 158°).", "Learned potentials relaxed some other structures of this formula and put them higher, and DFT didn't calculate them, so one may still be lower.", "No moments survive from a start with parallel spins.", "The band gap is indirect, from the zone-boundary point k = (−0.5, 0.5, 0.5) to Γ. The least direct gap lies at the zone-boundary point k = (−0.5, 0.5, 0.5). Here k is in the reciprocal axes of the conventional cell."]}, "run_times": {"relaxation_and_ground_state": ["The learned potential PET-MAD, first guess at the structure, which DFT may not use (20 atoms): 24 s on 4 vCPUs (AMD EPYC).", "r²SCAN single point, 3 runs (20 atoms): from 8 s (48 k-points, spin-polarised) to 18 s (6×6×6 k-mesh) on 16 vCPUs (AMD EPYC), summing to 38 s.", "r²SCAN single point (20 atoms, 3×3×3 k-mesh): 15 s on 4 vCPUs (Intel Xeon).", "r²SCAN relaxation, 2 runs (20 atoms): 13 s (48 k-points, 7 steps) and 20 s (3×3×3 k-mesh, 6 steps) on 16 vCPUs.", "r²SCAN single point with band energies, 2 runs (20 atoms, 48 k-points): 11 s (bands at 59 k-points) and 15 s (bands at 196 k-points) on 16 vCPUs (AMD EPYC).", "r²SCAN single point with band energies (20 atoms, 48 k-points, bands at 15 k-points): 24 s on 4 vCPUs (Intel Xeon).", "r²SCAN+SOC single point with band energies (20 atoms, 3×3×3 k-mesh, bands at 13 k-points): 11 s on 16 vCPUs (AMD EPYC).", "Together these used 33 vCPU-minutes."]}}